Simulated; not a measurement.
{"film": "amorphous In–Ga–Zn oxide (In:Ga:Zn = 5:1:6)", "defect": "an added H₂ molecule", "series": "H₂ molecules in amorphous In–Ga–Zn oxide (In:Ga:Zn = 5:1:6), from site to site", "method": "Plane-wave PAW DFT in our DFT code, at the one k-point (¼, ¼, ¼) and at the film's own fixed lattice. r²SCAN found the structures, with the middle of a smooth cutoff at 330 eV in the searches and then at 540 eV. HSE06, DD-PBE0 and HISS are single points at those structures, at 510 eV. DD-PBE0 has 1/ε∞ = 0.256 of exact exchange, by the film's calculated ε∞, and HISS is a double range-separated hybrid. An even number of electrons was relaxed without spin, and then tested for a lower magnetic state in r²SCAN, but in the hybrids only at saddles with a narrow gap. \"HSE06, relaxed\" is no single point, but has each structure converged again in HSE06. At each charge DFT relaxed starting structures about the site, and for a full shell that stayed there a learned potential proposed more. The lowest form at the site was taken, which needn't be the lowest in the cell. Where hops were searched, it then settled, step by step, into any lower minimum that it reaches with its electrons kept, either over less than 0.2 eV or, if that minimum is no hop away, by a way no higher than its lowest hop. Values are for the settled form unless they say otherwise. Only intact H₂ was searched, and a split pair may lie lower. Its turning is treated as a harmonic vibration, which is crude in a wide void. A formation energy has the Fermi level at the conduction edge, counts O from ½O₂ and H from ½H₂ at rest, and has Kumagai and Oba's correction for a charge's images. A level (q/q′) is the Fermi level at which those charges tie. Levels are counted from the same method's conduction edge in the perfect cell, with its atoms at rest, so a negative one is in the gap and a positive one in the band. That edge is at Γ, from a 2×2×2 mesh. Electrons that spread over more than a quarter of the atoms are the band's, and give no value. Atoms' shares and charges, lengths and harmonic wavenumbers are r²SCAN's. A free energy adds the ideal gas and three modes for each atom that comes or goes, and no other change in the film's vibrations or edges. To see whether the glass itself had relaxed, each full shell's form was undone, with any missing O put back in the best of up to 25 holes. A form one hop away wasn't, and may include such a gain. It's the end of one of the lowest few hops, and others may end lower. In, Ga and Zn count as bonded to O within 2.65, 2.35 and 2.5 Å, and to H within 2.45, 2.2 and 2.25. A bond to O is broken or made if it passes that by 0.15 Å on both sides. Coordinates are in Å from the O, the vacant site, the H or the middle of two H.", "film's_making": "The film is modelled by 7 cubic, periodic and stoichiometric cells of 162 atoms, with no surface and no hydrogen of their own. A learned potential cooled each from a melt, at 10 K/ps from 1,900 to 700 K, at no pressure. 1 more of this film's cells was dropped for beginning to crystallise. r²SCAN relaxed the cells to zero pressure, though a cube keeps a shear stress of about 1 GPa, and aged them: it put a vacancy (neutral, and +2) or a proton at each O, or a hydride beside each metal atom, relaxed, undid that and relaxed again, and kept any form that was over 0.04 eV lower with no O–O or metal–metal bond. A wider search can still find lower ones. A sputtered or ALD film isn't made so, and its structure may differ.", "known_errors": "At 34 sites r²SCAN's search was repeated with twice the effort and another seed. Of their 60 forms, 49 kept their energy within 0.05 eV. Seven came out lower, by up to 0.4 eV (about 30% of r²SCAN's gap), and four higher, by up to 0.75. Forms in five compositions were relaxed again in cells eight times as large, in r²SCAN at the lower cutoff and with no new search. Some bare vacancies then gave their electrons to the band, and fell by 0.4 to 1.5 eV (30% of r²SCAN's gap or more), so the small cell can hold forms that a film wouldn't. They were all three neutral ones whose filled level lay within 0.3 eV of the conduction edge, three of 13 from there to 0.7, and seven of nine at +1 within 0.6, but none of 13 deeper forms. With electrons kept at the defect, 39 levels moved by 0.05 eV (root mean square; 4% of that gap), and 81 formation energies by 0.06, but 20 others, in which more than five atoms move over 0.5 Å, by 0.18 (15%). At the same structures, 16 r²SCAN levels differed in VASP by 0.04 eV, and 40 formation energies by 0.07 (root mean squares; 3 and 5% of the gap). From each method's conduction edge, 29 levels lay on average 0.57 eV higher in r²SCAN than in the RPA with G₀W₀'s edge, and 0.40 higher in HSE06 (19 and 14% of G₀W₀'s gap). DD-PBE0's and HISS's differed from the RPA's by 2 and 5% of it (root mean squares), though their gaps are 17% wider.", "lab_check": "We found no measured energy of H₂ in such a film, so that is unchecked. In crystalline ZnO, r²SCAN's harmonic H–H stretch was 1.4% under the one that measured lines imply.", "cell": {"atoms": "In30 Ga6 Zn36 O90", "side_Å": 12.78, "film's_density_g/cm³": 6.14}, "site": "cell 5, site 151, an O that was chosen beside its cell's widest void", "cell's_gap_eV": {"r²SCAN": 1.11, "HSE06": 2.16, "DD-PBE0": 2.91, "HISS": 3.03, "HSE06, relaxed": 2.22}, "charges": [{"charge": "0", "starting_structures": "33", "hydrogen_is": "H₂", "hydrogen": [{"nearest_O_Å": 2.232, "its_metals": "Zn at 2.25 Å (3 O)", "other_H_Å": 0.76, "Bader_charge_e": 0.02}, {"nearest_O_Å": 2.308, "its_metals": "Zn at 2.24 Å (3 O)", "other_H_Å": 0.76, "Bader_charge_e": -0.02}], "from_the_chosen_site_Å": 2.46, "film's_change": {"furthest_move": "O by 0.62 Å", "move_over_0.5_Å": "1 O", "bonds_broken": "1 Zn–O", "bonds_made": "1 Ga–O"}, "atoms_within_3.5_Å_xyz": "H 0.27 -0.17 -0.21; H -0.27 0.17 0.21; Zn -1.58 -0.94 -1.23; O 2.24 -1.21 -0.10; O -0.26 1.23 2.26; Zn -1.30 2.04 -1.07; O -2.44 1.57 0.43; O -1.62 0.54 -2.44; O -0.03 -2.39 1.83; O -0.48 -2.26 -1.99; Ga 1.85 -1.96 1.52; Zn 1.50 -2.31 -1.50; In -0.37 -0.64 3.13; O -2.85 -1.63 -0.01; O 0.24 2.99 -1.56", "H's_wavenumbers_cm⁻¹": [4096, 614, 589, 486, 369, 243], "formation_energy_eV": {"r²SCAN": -0.01, "HSE06": 0.11, "DD-PBE0": 0.1, "HISS": 0.07, "HSE06, relaxed": 0.12}, "a_lower_form_one_hop_away": {"hop": "from H₂ to one H on metal and a hydroxyl", "barrier_in_r²SCAN_eV": 0.24, "formation_energy_eV": {"r²SCAN": -0.12, "HSE06": -0.05, "DD-PBE0": -0.06, "HISS": -0.03, "HSE06, relaxed": -0.05}}, "to_add_for_a_free_energy_eV": {"for its H, against 0.05 bar of H₂": {"100 °C": 0.6, "250 °C": 0.81, "400 °C": 1.02}}}], "note_on_the_runs": "A run of rough relaxations has up to four, with the time of all and the steps of the longest.", "run_times": ["rough r²SCAN relaxations of a search, in our DFT code, 11 runs (162 to 164 atoms): 42 to 549 s each on 8 vCPUs (AMD EPYC, Intel Xeon).", "relaxations with a learned potential, and not DFT (164 atoms): 7 s on one shared H100.", "rough r²SCAN relaxations of a search, in our DFT code (162 atoms): 61 s on 4 vCPUs (AMD EPYC).", "r²SCAN relaxation and single point, in our DFT code, 2 runs (162 to 164 atoms): 183 to 331 s each on 8 vCPUs (AMD EPYC).", "single points in HSE06, DD-PBE0, HISS, with the search for lower states, in our DFT code (164 atoms): 38 s on one H100.", "HSE06 relaxation and single point, in our DFT code (164 atoms): 23 s on one H100.", "r²SCAN force constants by finite differences, in our DFT code (164 atoms): 309 s on 8 vCPUs (AMD EPYC).", "the molecule H₂ in each method, in our DFT code (2 atoms): 73 s on one H200.", "r²SCAN relaxation and single point, in our DFT code (162 atoms): 17 s on one H200.", "single points in HSE06, DD-PBE0, HISS, with the search for lower states, in our DFT code (162 atoms): 48 s on one H200.", "HSE06 relaxation and single point, in our DFT code (162 atoms): 26 s on one H200.", "single points in r²SCAN, HSE06, DD-PBE0, HISS, with the search for lower states, in our DFT code (162 atoms): 128 s on one H200.", "single points in HSE06, with the search for lower states, in our DFT code (162 atoms): 34 s on one H200."]}